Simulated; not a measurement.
{"formula": "HfV4Ru5", "space_group": "P4/mmm", "property": "magnetic moments under pressure", "method": {"name": "r²SCAN, from cells of slightly less and more volume with the shape and atoms relaxed, at 0 K", "program": "dft", "known_error": "In our tests of r²SCAN on three strongly magnetic metals, the net moment's fall with pressure was within 12% of the measured one in two of them, but three times too small in YFe₂, and in 29 crystals whose d ln m/d ln V was 1 or more, another meta-GGA found no magnetic order in half, and typically differed by a factor of two in the rest."}, "notes": ["The values leave out spin–orbit coupling.", "The remaining notes are on the crystal's structure and ground state.", "r²SCAN can give a metal moments that are too large, or that the real one lacks, and can choose the wrong order."], "caution": "The crystal's structure or ground state is in some doubt; see the notes after the results.", "values": {"log_moment_slope_with_log_volume": 5.85, "hydrostatic_bulk_modulus_GPa": 237}, "structure": {"cell": {"a": 2.979, "c": 15.917}, "sites": [["Hf", "1a", 0, 0, 0], ["V", "2g", 0, 0, 0.2117], ["V", "2g", 0, 0, 0.4044], ["Ru", "1d", 0.5, 0.5, 0.5], ["Ru", "2h", 0.5, 0.5, 0.127], ["Ru", "2h", 0.5, 0.5, 0.3124]], "relaxed_in": "r²SCAN", "starting_structure": "a calculated one from the Alexandria database"}, "ground_state": {"method": "r²SCAN", "program": "dft", "energy_above_hull_meV_per_atom": 68, "magnetic_order": "antiferromagnetic", "kind_of_order_is_decided_in_this_method": false}, "notes_on_the_results": {"notes": ["With 2% less and more volume (steps of 0.02 in ln V), and the shape and atoms relaxed, in the same magnetic order, the pressure changes by +4.96 and −4.50 GPa, which is a bulk modulus of 237 GPa. Each 1% of volume changes a by 0.31% and c by 0.39%.", "The integral of the spin density's size, which is 0.27 μB per atom, changes by −10.95% when squeezed and by +12.44% when stretched, so d ln m/d ln V is 5.85.", "The remaining notes are on the crystal's structure and ground state.", "The magnetic order is undecided, since the lowest states are too close to rank with confidence."]}, "run_times": {"this_property": ["r²SCAN relaxation in a fixed cell, 7 runs (20 atoms, 324 k-points, spin-polarised): from 63 s to 2.9 min (both of those: 3 steps) on 16 vCPUs, summing to 15 min."]}}